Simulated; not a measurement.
{"formula": "Y3CuSiS7", "space_group": "P6_3", "property": "Bader charges", "method": {"name": "r²SCAN, with Bader's analysis of the density", "program": "our DFT code", "known_error": "In our tests on over 100 crystals, our DFT code's and VASP's mean charges of an element differed by 0.01 e in the median, and by about 0.3 e at most, in perchlorates, where our DFT code's match a calculation with all the electrons."}, "notes": ["Sites are numbered by element in the order of the structure's list, and are given only where an element's atoms differ by 0.05 e or more.", "A Bader charge is not an oxidation state: in a salt it's usually smaller, and in an alloy it also counts how the atoms share the space.", "Our own script averages the atoms' charges, and gives any maximum of the density on a bond between two like atoms of a non-metal or metalloid to those atoms.", "The remaining notes are on the crystal's structure and ground state.", "r²SCAN puts Cu's and Ag's filled d levels too high, so such a compound's gap is typically 0.6 to 1.1 eV too narrow, and can close."], "values": {"mean_charges_e": {"Y": 2.04, "Cu": 0.38, "Si": 2.71, "S": -1.32}, "charges_of_unlike_sites_e": {"S1": -1.41, "S2": -1.23, "S3": -1.37}, "mean_basin_volumes_Å3": {"Y": 14.5, "Cu": 12.7, "Si": 5.3, "S": 25.7}}, "structure": {"cell": {"a": 9.887, "c": 5.704}, "sites": [["Y", "6c", 0.1291, 0.3574, 0], ["Cu", "2a", 0, 0, 0.4558], ["Si", "2b", "1/3", "2/3", 0.5892], ["S", "2b", "1/3", "2/3", 0.2209], ["S", "6c", 0.0941, 0.2565, 0.4713], ["S", "6c", 0.1072, 0.5835, 0.7375]], "relaxed_in": "r²SCAN", "starting_structure": "a calculated one from the Materials Project"}, "ground_state": {"method": "r²SCAN", "program": "our DFT code", "energy_above_hull_meV_per_atom": 0, "magnetic_order": "none"}, "run_times": {"this_property": ["Our DFT code, r²SCAN single point with Bader charges (24 atoms, 112 k-points): 14 s on 16 vCPUs (AMD EPYC)."]}}